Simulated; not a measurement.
{"series": "Crystals in Pm-3m with 1 Ir and 1 X in the primitive cell: Hall coefficients", "what_changes": "the element X, and at times its site or the structure's type", "about": "These values are gathered from the members' own records, and the series may have further members that aren't given here. A pair of members is compared in the methods that have both. The methods disagree on it if two put it in opposite orders, each by more than any stated margin, and it's otherwise too close to tell if one is within that margin. Signs are counted likewise. A percentage is null where the mean size is within the margin. Agreement between methods doesn't show that they're right.", "quantities": [{"quantity": "the mean weak-field Hall coefficient at 295 K, for equal mean free paths, in 1e-10 m³/C", "methods_and_checks": ["Plane-wave PAW DFT, on perfect crystals at zero pressure, some of which may really be disordered, or stable only at another pressure or temperature. The main method is r²SCAN. Every method takes the main one's 0 K lattice. The transport is semiclassical, and the scattering isn't calculated: all states are assumed to have equal paths. The mean is a third of the Hall tensor's trace, and is negative for electrons. Our Hall coefficients missed their lab check, which was fixed beforehand for equal paths. In 15 nonmagnetic compounds at room temperature, two of them silicides and none an aluminide, the main method's differed from the measured ones by a median 59%, with one sign wrong, and 5 of 14 elements' signs were wrong too. For equal times the compounds' differed by 57%, with no sign wrong. With the phonons' own scattering they differed by 39%, with no sign wrong, in the 14 that gave a value. Most of the measurements are of films or were read off figures, and three doubtful ones were left out. Other studies of three of our worst misses, which we looked for only afterwards, differ from those used by up to tenfold and lie nearer to ours, so these figures may overstate our errors up to twofold."], "members": [{"member": "IrAl (Pm-3m)", "note": "The mean Hall coefficient's sign depends on the scattering: r²SCAN's for equal paths is the opposite of that for equal times and the phonons' own scattering in r²SCAN, PBEsol and RPBE, and so may be wrong.", "r²SCAN": -3.69, "PBEsol": -3.25, "LAK": -4.67, "HSE06": -4.96, "r²SCAN with spin–orbit coupling": -3.16}, {"member": "ScIr (Pm-3m)", "note": "In r²SCAN its bands' parts of the mean Hall coefficient for equal paths nearly cancel, so unequal scattering could change even its sign.", "r²SCAN": 1.67, "PBEsol": 2.14, "LAK": -1.08, "HSE06": -3.69, "r²SCAN with spin–orbit coupling": 6.34}, {"member": "IrGa (Pm-3m)", "note": "The mean Hall coefficient's sign depends on the scattering: r²SCAN's for equal paths is the opposite of that for equal times and the phonons' own scattering in r²SCAN, PBEsol and RPBE, and so may be wrong. In r²SCAN its bands' parts of the mean Hall coefficient for equal paths nearly cancel, so unequal scattering could change even its sign.", "r²SCAN": -1.03, "PBEsol": -1.98, "LAK": -1.98, "HSE06": -0.05, "r²SCAN with spin–orbit coupling": -1.92}, {"member": "LuIr (Pm-3m)", "note": "In r²SCAN its bands' parts of the mean Hall coefficient for equal paths nearly cancel, so unequal scattering could change even its sign.", "r²SCAN": 0.361, "PBEsol": -0.244, "LAK": 0.784, "HSE06": 2.39, "r²SCAN with spin–orbit coupling": 3.13}], "agreement": {"margin": 0.05, "all methods": {"on_each_member's_sign": {"agree": 1, "disagree": 2, "too_close_to_tell": 1}, "on_each_pair's_order": {"agree": 4, "disagree": 2}}, "PBEsol against r²SCAN": {"on_each_member's_sign": {"agree": 3, "disagree": 1}, "on_each_pair's_order": {"agree": 6, "disagree": 0}, "mean_difference": -0.161, "mean_absolute_difference_as_percent_of_the_mean_size": 36.5, "mean_absolute_difference_in_changes_between_members_as_percent_of_their_mean_size": 30.4}, "LAK against r²SCAN": {"on_each_member's_sign": {"agree": 3, "disagree": 1}, "on_each_pair's_order": {"agree": 5, "disagree": 1}, "mean_difference": -1.06, "mean_absolute_difference_as_percent_of_the_mean_size": 75.6, "mean_absolute_difference_in_changes_between_members_as_percent_of_their_mean_size": 54.7}, "HSE06 against r²SCAN": {"on_each_member's_sign": {"agree": 2, "disagree": 1, "too_close_to_tell": 1}, "on_each_pair's_order": {"agree": 4, "disagree": 2}, "mean_difference": -0.905, "mean_absolute_difference_as_percent_of_the_mean_size": 142.8, "mean_absolute_difference_in_changes_between_members_as_percent_of_their_mean_size": 139.8}, "r²SCAN with spin–orbit coupling against r²SCAN": {"on_each_member's_sign": {"agree": 4, "disagree": 0}, "on_each_pair's_order": {"agree": 6, "disagree": 0}, "mean_difference": 1.77, "mean_absolute_difference_as_percent_of_the_mean_size": 131.2, "mean_absolute_difference_in_changes_between_members_as_percent_of_their_mean_size": 108.3}}}, {"quantity": "the mean weak-field Hall coefficient at 295 K, for equal relaxation times, in 1e-10 m³/C", "methods_and_checks": ["Plane-wave PAW DFT, on perfect crystals at zero pressure, some of which may really be disordered, or stable only at another pressure or temperature. The main method is r²SCAN. Every method takes the main one's 0 K lattice. The transport is semiclassical, and the scattering isn't calculated: all states are assumed to have equal times. The mean is a third of the Hall tensor's trace, and is negative for electrons. Our Hall coefficients missed their lab check, which was fixed beforehand for equal paths. In 15 nonmagnetic compounds at room temperature, two of them silicides and none an aluminide, the main method's differed from the measured ones by a median 59%, with one sign wrong, and 5 of 14 elements' signs were wrong too. For equal times the compounds' differed by 57%, with no sign wrong. With the phonons' own scattering they differed by 39%, with no sign wrong, in the 14 that gave a value. Most of the measurements are of films or were read off figures, and three doubtful ones were left out. Other studies of three of our worst misses, which we looked for only afterwards, differ from those used by up to tenfold and lie nearer to ours, so these figures may overstate our errors up to twofold."], "members": [{"member": "IrAl (Pm-3m)", "note": "The mean Hall coefficient's sign depends on the scattering: r²SCAN's for equal paths is the opposite of that for equal times and the phonons' own scattering in r²SCAN, PBEsol and RPBE, and so may be wrong.", "r²SCAN": 0.379, "PBEsol": 0.346, "LAK": 0.258, "HSE06": -0.042, "r²SCAN with spin–orbit coupling": 3.23}, {"member": "ScIr (Pm-3m)", "note": "In r²SCAN its bands' parts of the mean Hall coefficient for equal paths nearly cancel, so unequal scattering could change even its sign.", "r²SCAN": 7.53, "PBEsol": 8.13, "LAK": 5.94, "HSE06": 1.01, "r²SCAN with spin–orbit coupling": 16.4}, {"member": "IrGa (Pm-3m)", "note": "The mean Hall coefficient's sign depends on the scattering: r²SCAN's for equal paths is the opposite of that for equal times and the phonons' own scattering in r²SCAN, PBEsol and RPBE, and so may be wrong. In r²SCAN its bands' parts of the mean Hall coefficient for equal paths nearly cancel, so unequal scattering could change even its sign.", "r²SCAN": 2.26, "PBEsol": 0.81, "LAK": 1.64, "HSE06": 3.54, "r²SCAN with spin–orbit coupling": 1.32}, {"member": "LuIr (Pm-3m)", "note": "In r²SCAN its bands' parts of the mean Hall coefficient for equal paths nearly cancel, so unequal scattering could change even its sign.", "r²SCAN": 6.85, "PBEsol": 4.92, "LAK": 8.57, "HSE06": 8.51, "r²SCAN with spin–orbit coupling": 0.929}], "agreement": {"margin": 0.05, "all methods": {"on_each_member's_sign": {"agree": 3, "disagree": 0, "too_close_to_tell": 1}, "on_each_pair's_order": {"agree": 1, "disagree": 5}}, "PBEsol against r²SCAN": {"on_each_member's_sign": {"agree": 4, "disagree": 0}, "on_each_pair's_order": {"agree": 6, "disagree": 0}, "mean_difference": -0.703, "mean_absolute_difference_as_percent_of_the_mean_size": 23.6, "mean_absolute_difference_in_changes_between_members_as_percent_of_their_mean_size": 34.6}, "LAK against r²SCAN": {"on_each_member's_sign": {"agree": 4, "disagree": 0}, "on_each_pair's_order": {"agree": 5, "disagree": 1}, "mean_difference": -0.153, "mean_absolute_difference_as_percent_of_the_mean_size": 23.8, "mean_absolute_difference_in_changes_between_members_as_percent_of_their_mean_size": 40.0}, "HSE06 against r²SCAN": {"on_each_member's_sign": {"agree": 3, "disagree": 0, "too_close_to_tell": 1}, "on_each_pair's_order": {"agree": 4, "disagree": 2}, "mean_difference": -1.0, "mean_absolute_difference_as_percent_of_the_mean_size": 58.1, "mean_absolute_difference_in_changes_between_members_as_percent_of_their_mean_size": 100.8}, "r²SCAN with spin–orbit coupling against r²SCAN": {"on_each_member's_sign": {"agree": 4, "disagree": 0}, "on_each_pair's_order": {"agree": 3, "disagree": 3}, "mean_difference": 1.21, "mean_absolute_difference_as_percent_of_the_mean_size": 109.2, "mean_absolute_difference_in_changes_between_members_as_percent_of_their_mean_size": 184.9}}}, {"quantity": "the mean weak-field Hall coefficient at 295 K, for the phonons' own scattering, in 1e-10 m³/C", "methods_and_checks": ["Plane-wave PAW DFT, on perfect crystals at zero pressure, some of which may really be disordered, or stable only at another pressure or temperature. The main method is r²SCAN. The linearised Boltzmann equation was solved at 295 K, at each functional's own 0 K lattice and without spin–orbit coupling, with harmonic phonons and their couplings from density-functional perturbation theory. It leaves out thermal expansion, anharmonicity, defects and all other scattering. The mean is a third of the Hall tensor's trace, and is negative for electrons. Our Hall coefficients missed their lab check, which was fixed beforehand for equal paths. In 15 nonmagnetic compounds at room temperature, two of them silicides and none an aluminide, the main method's differed from the measured ones by a median 59%, with one sign wrong, and 5 of 14 elements' signs were wrong too. For equal times the compounds' differed by 57%, with no sign wrong. With the phonons' own scattering they differed by 39%, with no sign wrong, in the 14 that gave a value. Most of the measurements are of films or were read off figures, and three doubtful ones were left out. Other studies of three of our worst misses, which we looked for only afterwards, differ from those used by up to tenfold and lie nearer to ours, so these figures may overstate our errors up to twofold."], "members": [{"member": "IrAl (Pm-3m)", "r²SCAN": 2.7, "PBEsol": 1.95, "RPBE": 2.25}, {"member": "ScIr (Pm-3m)", "note": "In r²SCAN the program puts the Hall tensor's numerical error at over 5%. In r²SCAN, PBEsol and RPBE the resistivity hadn't converged with the scattering's mesh.", "r²SCAN": 0.731, "PBEsol": 2.64, "RPBE": 2.31}, {"member": "IrGa (Pm-3m)", "r²SCAN": 2.51, "PBEsol": 1.2, "RPBE": 2.29}, {"member": "LuIr (Pm-3m)", "note": "In r²SCAN, PBEsol and RPBE the resistivity hadn't converged with the scattering's mesh.", "r²SCAN": 6.45, "PBEsol": 6.08, "RPBE": 4.65}], "agreement": {"margin": 0.05, "all methods": {"on_each_member's_sign": {"agree": 4, "disagree": 0}, "on_each_pair's_order": {"agree": 3, "disagree": 2, "too_close_to_tell": 1}}, "PBEsol against r²SCAN": {"on_each_member's_sign": {"agree": 4, "disagree": 0}, "on_each_pair's_order": {"agree": 4, "disagree": 2}, "mean_difference": -0.13, "mean_absolute_difference_as_percent_of_the_mean_size": 35.0, "mean_absolute_difference_in_changes_between_members_as_percent_of_their_mean_size": 57.9}, "RPBE against r²SCAN": {"on_each_member's_sign": {"agree": 4, "disagree": 0}, "on_each_pair's_order": {"agree": 3, "disagree": 1, "too_close_to_tell": 2}, "mean_difference": -0.223, "mean_absolute_difference_as_percent_of_the_mean_size": 32.7, "mean_absolute_difference_in_changes_between_members_as_percent_of_their_mean_size": 59.8}}}, {"quantity": "the transverse magnetoresistance at 295 K, in 10 T and for a path of 10 nm, in %", "methods_and_checks": ["Plane-wave PAW DFT, on perfect crystals at zero pressure, some of which may really be disordered, or stable only at another pressure or temperature. The main method is r²SCAN. Every method takes the main one's 0 K lattice. The transport is semiclassical, and the scattering isn't calculated: all states are assumed to have equal paths. It's a mean over three axes at right angles, and has no lab check."], "members": [{"member": "IrAl (Pm-3m)", "r²SCAN": 1.3, "PBEsol": 1.3, "LAK": 1.5, "HSE06": 1.4, "r²SCAN with spin–orbit coupling": 1.2}, {"member": "ScIr (Pm-3m)", "r²SCAN": 4.8, "PBEsol": 4.8, "LAK": 5.3, "HSE06": 4.7, "r²SCAN with spin–orbit coupling": 4.7}, {"member": "IrGa (Pm-3m)", "r²SCAN": 1.7, "PBEsol": 2.3, "LAK": 1.3, "HSE06": 1.5, "r²SCAN with spin–orbit coupling": 1.5}, {"member": "LuIr (Pm-3m)", "r²SCAN": 5.6, "PBEsol": 5.8, "LAK": 5.7, "HSE06": 4.8, "r²SCAN with spin–orbit coupling": 4.8}], "agreement": {"margin": 0.01, "all methods": {"on_each_member's_sign": {"agree": 4, "disagree": 0}, "on_each_pair's_order": {"agree": 5, "disagree": 1}}, "PBEsol against r²SCAN": {"on_each_member's_sign": {"agree": 4, "disagree": 0}, "on_each_pair's_order": {"agree": 6, "disagree": 0}, "mean_difference": 0.2, "mean_absolute_difference_as_percent_of_the_mean_size": 6.0, "mean_absolute_difference_in_changes_between_members_as_percent_of_their_mean_size": 12.5}, "LAK against r²SCAN": {"on_each_member's_sign": {"agree": 4, "disagree": 0}, "on_each_pair's_order": {"agree": 5, "disagree": 1}, "mean_difference": 0.1, "mean_absolute_difference_as_percent_of_the_mean_size": 9.0, "mean_absolute_difference_in_changes_between_members_as_percent_of_their_mean_size": 17.5}, "HSE06 against r²SCAN": {"on_each_member's_sign": {"agree": 4, "disagree": 0}, "on_each_pair's_order": {"agree": 6, "disagree": 0}, "mean_difference": -0.25, "mean_absolute_difference_as_percent_of_the_mean_size": 9.0, "mean_absolute_difference_in_changes_between_members_as_percent_of_their_mean_size": 17.5}, "r²SCAN with spin–orbit coupling against r²SCAN": {"on_each_member's_sign": {"agree": 4, "disagree": 0}, "on_each_pair's_order": {"agree": 6, "disagree": 0}, "mean_difference": -0.3, "mean_absolute_difference_as_percent_of_the_mean_size": 9.0, "mean_absolute_difference_in_changes_between_members_as_percent_of_their_mean_size": 13.8}}}]}